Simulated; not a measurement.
{"material": "amorphous HfO₂", "defect": "Sr in place of Hf", "method": "These results are calculated by density functional theory, in the hybrid HSE06 unless a key names another functional. The film is modelled by 6 periodic cells, with no surface, which were chosen from 12 for a low energy and a wide gap. First the learned potential PET-MAD-S 1.6 quenched them from the melt at about 70 K/ps, with springs to keep hot anions from pairing. r²SCAN then aged each by keeping whichever of over 100 local disturbances lowered it, and r²SCAN+rVV10 relaxed it to zero stress. Plain r²SCAN then relaxed its atoms once more. Each site is a random Hf atom of a cell. The film only relaxes about the defect, and isn't melted or annealed with it, so an impurity that was there during growth may be bonded otherwise. Our plane-wave PAW DFT code relaxed each charge at fixed volume and spin, first in r²SCAN (500 eV) from distorted starts and from the neighbouring charges' structures, and then in HSE06 (450 eV) from the best of those, at Γ. Spin–orbit coupling and zero-point motion are left out. Charged cells have Kumagai and Oba's correction, and vertical levels that of Gake et al., both in our own code, with the film's dielectric constants from perturbation theory in r²SCAN, at Γ in one to three of its cells.", "known_error": "In our tests, mostly on vacancies, H and main-group guests in oxides and nitrides, a site's thermodynamic level in HSE06 moved by 0.05 eV in VASP at the same structures (root mean square), by 0.2 in a cell four times as large, and by 0.2 with 60% more starts, which moved a mean of six sites by 0.1. Most hardly moved, and a few by 1 eV or more. Those starts moved HSE06's vertical levels by 0.4 eV, and formation energies in both HSE06 and r²SCAN by 0.2, apart from two sites in Si₃N₄. Where we compared them, HSE06's gaps of such cells lay from about 1.5 eV under measured ones (SiO₂ and AlN) to about 1 over (Nb₂O₅), so whether a level near an edge is in a real film's gap isn't settled.", "check_against_measurements": "In HSE06, eleven vertical levels in amorphous oxides were 0.9 eV from measured absorption, photoemission and detrapping energies (root mean square), which misses our bar of 0.6, though an absorption also has the attraction that these leave out. The error in a change was 1.2 eV, against 2.1 for predicting none. HSE06's thermodynamic levels in two silicate glasses failed against redox potentials in melts: under 80% of pairs were in order, and changes were worse than predicting none. A melt compensates each charge and these cells don't, and the errors follow the defect's charge, by about 1 eV for each unit.", "definitions": "A level is the Fermi level at which two relaxed charges are equal in energy, whatever barrier lies between them. A vertical level keeps the atoms of its first charge, and has no attraction between electron and hole. Each method's edges are its own highest filled and lowest empty levels of the same cell with nothing added. They can be tail states, and they and the film's own traps can lie on the miscoordinated atoms that a fast quench leaves. U is the level at which a charge gains an electron less that at which it loses one. It is given only at sites where every carrier is on or beside the defect, and the spin on the Sr changes in both steps with no bond between anions made or broken, so its mean needn't be the difference of the mean levels. A carrier counts as spread if under about half of it lies in a sphere of 15 atoms' volume. So small a cell can't hold a shallow, hydrogen-like state. A state with no unpaired electron is spin-restricted. Each method has its own state of each charge, which is the lowest that it found, except that one with a spread carrier has to be 0.7 eV lower to count, and one with a carrier trapped elsewhere 0.5 eV. Charges that weren't tried can be lower, as the film itself can trap further carriers. A bond is any contact within 0.45 Å of the covalent radii's sum that no third atom bridges at over 80°. Formation energies have the Fermi level at the method's own valence edge, and exchange atoms with fcc Sr and hcp Hf. They leave out what the glass itself gained, where undoing the defect shows a gain. If the Sr held all the change, its formal valence would be the charge plus 4. An atom's spin or share is that in its Voronoi cell.", "charges_tried": ["0", "−1", "−2"], "site": "4 of 6", "place_angstrom": [9.76, 9.43, 1.29], "bonds_of_the_Hf_that_was_there_in_r2scan": "O at 2.05, O at 2.08, O at 2.09, O at 2.11, O at 2.11, O at 2.13, O at 2.38 Å", "the_host_cells_atoms_by_number_of_bonds_in_r2scan": {"Hf": {"5": 1, "6": 12, "7": 23}, "O": {"2": 1, "3": 48, "4": 23}}, "structure_before_relaxing_made_from_the_r2scan_host": {"lattice_angstrom": [[10.731, 0.354, -0.204], [0.352, 11.184, -0.263], [-0.196, -0.263, 11.079]], "positions_angstrom": {"Hf1": [8.15, 4.39, 10.36], "Hf2": [6.52, 8.17, 0.96], "Hf3": [5.05, 9.75, 4.28], "Hf4": [5.68, 4.62, 1.51], "Hf5": [9.13, 2.59, 6.93], "Hf6": [9.93, 0.0, 9.22], "Hf7": [9.82, 0.9, 3.98], "Hf8": [4.0, 7.22, 2.78], "Hf9": [4.37, 0.43, 7.4], "Hf10": [1.1, 4.89, 3.71], "Hf11": [6.21, 9.71, 9.57], "Hf12": [2.88, 9.16, 7.96], "Hf13": [6.88, 1.65, 9.15], "Hf14": [8.8, 4.62, 2.67], "Hf15": [0.75, 5.02, 8.54], "Hf16": [2.84, 2.95, 1.49], "Hf17": [4.22, 3.53, 9.6], "Hf18": [8.93, 1.56, 1.19], "Hf19": [5.09, 0.73, 1.25], "Hf20": [7.72, 10.66, 6.11], "Hf21": [0.79, 6.07, 0.69], "Hf22": [3.02, 6.62, 5.92], "Hf23": [1.5, 8.84, 3.81], "Hf24": [3.48, 6.77, 10.52], "Hf25": [1.32, 0.41, 6.57], "Hf26": [8.81, 7.66, 9.38], "Hf27": [3.44, 3.35, 5.3], "Hf28": [8.58, 8.11, 4.08], "Hf29": [6.67, 1.88, 3.67], "Hf30": [6.2, 4.93, 4.94], "Hf31": [9.03, 5.56, 6.01], "Hf32": [1.25, 0.03, 1.23], "Hf33": [10.7, 8.42, 6.75], "Hf34": [1.67, 1.64, 9.66], "Hf35": [5.88, 6.75, 8.15], "O36": [5.63, 9.95, 0.49], "O37": [5.1, 6.67, 1.01], "O38": [7.47, 6.11, 9.5], "O39": [10.81, 1.42, 2.28], "O40": [2.19, 3.48, 8.79], "O41": [7.95, 0.95, 5.09], "O42": [9.07, 11.05, 2.36], "O43": [10.54, 1.93, 5.62], "O44": [8.76, 2.49, 3.21], "O45": [7.03, 6.04, 6.59], "O46": [2.13, 6.72, 3.82], "O47": [0.91, 9.97, 7.49], "O48": [4.83, 2.74, 2.04], "O49": [7.5, 5.55, 1.09], "O50": [7.88, 6.13, 4.14], "O51": [3.53, 10.28, 5.97], "O52": [2.49, 0.38, 8.3], "O53": [5.38, 7.78, 9.98], "O54": [5.5, 0.1, 5.78], "O55": [1.67, 4.58, 1.75], "O56": [1.22, 2.21, 0.44], "O57": [6.34, -0.13, 8.14], "O58": [2.55, 7.16, 1.2], "O59": [5.06, 2.26, 8.2], "O60": [8.18, 8.28, 2.1], "O61": [4.12, 7.58, 7.42], "O62": [6.98, 1.55, 1.65], "O63": [10.22, 4.3, 7.11], "O64": [2.44, 3.2, 3.6], "O65": [2.91, 1.73, 6.24], "O66": [9.73, 9.28, 8.5], "O67": [1.78, 5.71, 10.11], "O68": [10.23, 11.03, 0.0], "O69": [3.05, 0.75, 1.72], "O70": [9.72, 6.76, 7.74], "O71": [7.91, 3.78, 5.74], "O72": [10.1, 5.19, 10.02], "O73": [3.5, 1.85, 10.62], "O74": [8.49, 0.78, 7.7], "O75": [9.36, 9.54, 5.64], "O76": [4.84, 5.41, 3.28], "O77": [4.58, 10.01, 8.48], "O78": [1.73, 8.3, 5.84], "O79": [1.09, 10.66, 4.57], "O80": [3.34, 9.27, 3.18], "O81": [6.86, 3.97, 3.11], "O82": [3.91, 4.5, 0.41], "O83": [5.89, 0.49, 10.49], "O84": [5.64, 8.46, 2.71], "O85": [1.08, 9.51, 1.84], "O86": [5.39, 2.95, 4.89], "O87": [10.1, 4.61, 4.29], "O88": [6.19, 3.38, 10.49], "O89": [7.15, 8.39, 8.21], "O90": [10.33, 7.99, -0.09], "O91": [2.65, 8.36, 9.71], "O92": [4.42, 7.64, 4.81], "O93": [6.98, 9.12, 4.89], "O94": [10.78, 1.75, 8.21], "O95": [1.06, -0.29, 10.27], "O96": [4.49, 5.06, 6.08], "O97": [8.91, 12.51, 9.95], "O98": [8.02, 9.16, -0.31], "O99": [4.52, 5.47, 9.13], "O100": [-0.42, 8.39, 3.39], "O101": [1.52, 6.6, 7.56], "O102": [5.43, 0.21, 3.24], "O103": [2.0, 4.79, 5.6], "O104": [8.94, 3.34, 11.97], "O105": [10.29, 6.02, 2.15], "O106": [8.04, 3.32, 8.59], "O107": [10.03, 7.14, 5.25], "Sr108": [9.76, 9.43, 1.29]}}, "gap_in_hse06_ev": 5.55, "gap_in_r2scan_ev": 4.42, "levels": [{"charges": "0/−1", "above_valence_edge_in_hse06_ev": 1.63, "below_conduction_edge_in_hse06_ev": 3.92, "above_valence_edge_in_r2scan_ev": 0.89, "notes_on_hse06": ["Here the spin changes on the atoms beside the Sr, and hardly on the Sr itself."]}, {"charges": "−1/−2", "above_valence_edge_in_hse06_ev": 0.92, "below_conduction_edge_in_hse06_ev": 4.63, "above_valence_edge_in_r2scan_ev": 0.09, "notes_on_hse06": ["Here the spin changes on the atoms beside the Sr, and hardly on the Sr itself."]}, {"charges": "0/−2", "above_valence_edge_in_hse06_ev": 1.27, "below_conduction_edge_in_hse06_ev": 4.28, "above_valence_edge_in_r2scan_ev": 0.49}], "vertical_levels": [{"from_charge": "−1", "to_charge": "−2", "above_valence_edge_in_hse06_ev": 2.91, "below_conduction_edge_in_hse06_ev": 2.64}], "states_in_hse06": [{"charge": "0", "unpaired_electrons": 0, "carriers": "on or beside the defect", "lowest_of_the_charges_tried_at_fermi_levels": "below 1.27 eV", "formation_energy_in_r2scan_ev": 5.75, "bonds_of_the_added_Sr": "O at 2.36, O at 2.38, O at 2.40, O at 2.42, O at 2.44, O at 2.56, O at 2.79, O at 2.95 Å", "new_bonds_between_anions": ["O42–O102 at 1.47 Å"], "other_minima": [{"uncorrected_energy_over_this_in_hse06_ev": 0.79, "unpaired_electrons": 2, "carriers": "some trapped elsewhere in the film"}], "unpaired_electrons_tried_in_either_method": [0, 2], "starts": {"HSE06": 3, "r²SCAN": 23}, "largest_force_ev_per_angstrom": 0.027, "relaxed_positions_of_atoms_that_moved_over_0.15_angstrom": {"Hf2": [6.64, 8.09, 1.02], "Hf3": [5.03, 9.41, 4.7], "Hf6": [10.04, -0.03, 9.1], "Hf7": [9.76, 0.39, 4.21], "Hf12": [2.89, 9.18, 8.25], "Hf13": [6.89, 1.79, 9.29], "Hf14": [8.8, 5.69, 2.5], "Hf18": [9.35, 2.1, 1.3], "Hf19": [5.53, 0.75, 1.49], "Hf20": [7.67, 10.79, 6.31], "Hf21": [0.9, 6.05, 0.58], "Hf23": [1.48, 8.72, 3.55], "Hf25": [1.54, 0.24, 6.39], "Hf26": [8.76, 7.65, 9.22], "Hf28": [8.44, 8.54, 4.06], "Hf29": [7.2, 2.32, 3.83], "Hf30": [6.17, 5.09, 4.92], "Hf31": [8.99, 5.65, 5.88], "Hf32": [1.48, -0.04, 1.21], "O36": [5.83, 9.96, 0.69], "O38": [7.51, 6.04, 9.32], "O39": [10.62, 0.74, 2.26], "O41": [7.95, 1.23, 5.51], "O42": [8.02, 10.67, 3.12], "O43": [10.53, 1.51, 5.8], "O44": [9.16, 2.22, 3.45], "O46": [2.31, 6.64, 3.82], "O47": [1.06, 9.94, 7.47], "O48": [5.01, 2.72, 1.97], "O49": [7.48, 5.77, 0.83], "O50": [7.75, 6.4, 4.2], "O51": [3.61, 10.09, 6.21], "O52": [2.42, 0.65, 8.22], "O55": [1.53, 4.41, 1.64], "O56": [1.15, 2.02, 0.65], "O57": [6.24, -0.06, 8.31], "O58": [2.65, 6.99, 1.26], "O60": [8.35, 7.82, 2.14], "O62": [7.4, 1.7, 1.79], "O63": [10.2, 4.3, 6.91], "O65": [3.07, 1.61, 6.04], "O68": [10.05, 11.56, -0.37], "O69": [3.3, 0.73, 1.75], "O71": [7.91, 3.86, 5.51], "O72": [10.23, 4.93, 9.86], "O73": [3.34, 1.99, 10.61], "O74": [8.42, 0.8, 8.02], "O75": [9.44, 9.99, 5.63], "O77": [4.44, 10.23, 8.81], "O78": [1.6, 8.21, 5.6], "O79": [1.38, 10.6, 4.37], "O80": [3.47, 9.13, 3.39], "O81": [7.17, 4.22, 2.99], "O83": [6.05, 0.52, 10.7], "O84": [5.86, 8.42, 2.91], "O85": [1.45, 9.34, 1.62], "O86": [5.47, 3.09, 4.79], "O87": [10.03, 4.98, 4.1], "O88": [6.08, 3.49, 10.51], "O89": [7.02, 8.46, 8.2], "O90": [10.3, 7.71, -0.41], "O91": [2.63, 8.32, 9.94], "O92": [4.59, 7.44, 4.96], "O93": [6.98, 9.06, 5.33], "O94": [10.56, 1.91, 8.47], "O95": [1.22, -0.35, 10.23], "O97": [8.74, 13.5, 10.28], "O98": [7.94, 9.0, -0.39], "O100": [-0.56, 9.14, 3.52], "O102": [6.36, 0.15, 3.43], "O104": [9.21, 3.91, 12.29], "O105": [10.7, 6.6, 2.24], "O106": [7.88, 3.39, 8.38], "O107": [9.77, 7.46, 5.17], "Sr108": [9.77, 9.61, 1.0]}}, {"charge": "−1", "unpaired_electrons": 1, "carriers": "on or beside the defect", "formation_energy_in_r2scan_ev": 6.64, "correction_included_in_hse06_ev": 0.18, "bonds_of_the_added_Sr": "O at 2.38, O at 2.41, O at 2.43, O at 2.43, O at 2.46, O at 2.52, O at 2.79 Å", "atoms_with_most_spin": [{"atom": "O68", "spin": 0.49, "from_the_added_atom_angstrom": 2.4, "bonds": "Hf at 1.98, Hf at 2.14, Sr at 2.43 Å"}, {"atom": "O95", "spin": 0.48, "from_the_added_atom_angstrom": 4.1, "bonds": "Hf at 2.13, Hf at 2.15, Hf at 2.21 Å"}], "other_minima": [{"uncorrected_energy_over_this_in_hse06_ev": -0.13, "unpaired_electrons": 1, "carriers": "some trapped elsewhere in the film"}, {"uncorrected_energy_over_this_in_hse06_ev": 0.11, "unpaired_electrons": 1}, {"uncorrected_energy_over_this_in_hse06_ev": 0.19, "unpaired_electrons": 1}], "unpaired_electrons_tried_in_either_method": [1], "starts": {"HSE06": 4, "r²SCAN": 15}, "largest_force_ev_per_angstrom": 0.032, "relaxed_positions_of_atoms_that_moved_over_0.15_angstrom": {"Hf1": [8.31, 4.33, 10.43], "Hf2": [6.63, 8.08, 1.02], "Hf3": [5.07, 9.59, 4.53], "Hf6": [10.18, -0.13, 8.92], "Hf7": [9.66, 0.3, 4.36], "Hf8": [4.15, 7.19, 2.85], "Hf9": [4.34, 0.54, 7.56], "Hf11": [6.07, 9.75, 9.75], "Hf12": [2.97, 9.01, 8.05], "Hf13": [6.87, 1.71, 9.51], "Hf14": [8.79, 5.82, 2.49], "Hf16": [2.86, 3.05, 1.35], "Hf18": [8.62, 2.52, 2.02], "Hf19": [5.09, 0.69, 1.6], "Hf20": [7.67, 10.5, 6.66], "Hf21": [0.88, 6.21, 0.61], "Hf23": [1.49, 8.73, 3.48], "Hf25": [1.59, 0.26, 6.3], "Hf27": [3.52, 3.34, 5.12], "Hf28": [8.38, 8.61, 4.13], "Hf29": [6.65, 1.24, 4.34], "Hf32": [1.1, 0.28, 1.32], "Hf33": [10.77, 8.41, 6.61], "Hf34": [1.51, 1.82, 9.63], "O36": [5.66, 9.89, 0.69], "O38": [7.56, 6.05, 9.31], "O39": [10.18, 1.07, 2.34], "O40": [2.12, 3.57, 8.68], "O41": [7.78, 1.16, 6.16], "O42": [8.11, 10.65, 3.75], "O43": [10.49, 1.45, 5.89], "O44": [8.58, 1.99, 3.99], "O46": [2.33, 6.61, 3.78], "O47": [1.16, 9.92, 7.41], "O48": [4.86, 2.8, 1.8], "O49": [7.49, 5.9, 0.82], "O50": [7.71, 6.29, 4.19], "O51": [3.67, 10.16, 6.12], "O52": [2.4, 0.75, 8.17], "O54": [5.58, 0.09, 5.95], "O55": [1.53, 4.58, 1.62], "O57": [6.11, -0.04, 8.44], "O60": [8.33, 7.92, 2.19], "O62": [6.95, 1.33, 2.23], "O63": [10.24, 4.3, 6.92], "O64": [2.48, 3.24, 3.44], "O65": [3.09, 1.64, 5.99], "O66": [9.9, 9.15, 8.39], "O68": [10.53, 11.43, -0.45], "O69": [3.0, 0.9, 1.73], "O72": [10.19, 5.04, 9.89], "O73": [3.33, 2.05, 10.52], "O74": [8.36, 0.52, 8.54], "O75": [9.49, 9.95, 5.86], "O76": [4.99, 5.31, 3.23], "O77": [4.36, 10.19, 8.74], "O78": [1.66, 8.2, 5.56], "O79": [1.37, 10.65, 4.3], "O80": [3.45, 9.12, 3.29], "O81": [7.33, 4.1, 2.71], "O82": [3.89, 4.69, 0.34], "O83": [5.9, 0.49, 10.83], "O84": [5.92, 8.4, 2.92], "O85": [1.28, 9.6, 1.67], "O86": [5.48, 2.92, 4.73], "O87": [10.0, 4.93, 4.07], "O88": [6.06, 3.58, 10.49], "O89": [7.11, 8.58, 8.2], "O90": [10.24, 7.86, -0.27], "O92": [4.54, 7.5, 4.86], "O93": [6.9, 8.98, 5.45], "O94": [10.52, 1.88, 8.44], "O95": [1.22, -0.27, 10.29], "O97": [8.47, 13.43, 10.79], "O98": [7.9, 9.07, -0.38], "O100": [-0.52, 9.09, 3.61], "O102": [5.09, 0.05, 3.52], "O104": [9.27, 4.05, 12.34], "O105": [10.71, 6.71, 2.3], "O107": [9.73, 7.45, 5.17], "Sr108": [9.61, 9.81, 1.1]}}, {"charge": "−2", "unpaired_electrons": 0, "lowest_of_the_charges_tried_at_fermi_levels": "above 1.27 eV", "formation_energy_in_r2scan_ev": 6.73, "correction_included_in_hse06_ev": 0.51, "bonds_of_the_added_Sr": "O at 2.31, O at 2.38, O at 2.39, O at 2.46, O at 2.49, O at 2.52, O at 2.79, O at 3.05 Å", "unpaired_electrons_tried_in_either_method": [0], "starts": {"HSE06": 2, "r²SCAN": 11}, "largest_force_ev_per_angstrom": 0.02, "relaxed_positions_of_atoms_that_moved_over_0.15_angstrom": {"Hf1": [8.31, 4.35, 10.43], "Hf2": [6.63, 8.06, 1.03], "Hf3": [5.08, 9.59, 4.53], "Hf5": [9.06, 2.52, 7.06], "Hf6": [10.19, -0.11, 9.07], "Hf7": [9.68, 0.32, 4.33], "Hf8": [4.15, 7.17, 2.87], "Hf9": [4.39, 0.54, 7.53], "Hf11": [6.09, 9.75, 9.77], "Hf12": [2.96, 9.07, 8.13], "Hf13": [6.88, 1.72, 9.51], "Hf14": [8.78, 5.79, 2.51], "Hf16": [2.83, 3.01, 1.35], "Hf18": [8.64, 2.49, 1.98], "Hf19": [5.05, 0.68, 1.58], "Hf20": [7.72, 10.53, 6.64], "Hf21": [0.86, 6.2, 0.62], "Hf23": [1.5, 8.74, 3.45], "Hf25": [1.6, 0.24, 6.29], "Hf27": [3.52, 3.34, 5.11], "Hf28": [8.42, 8.61, 4.14], "Hf29": [6.66, 1.24, 4.29], "Hf32": [1.04, 0.22, 1.12], "Hf33": [10.77, 8.42, 6.62], "Hf34": [1.58, 1.76, 9.61], "O36": [5.66, 9.89, 0.7], "O38": [7.55, 6.07, 9.33], "O39": [10.19, 1.07, 2.33], "O40": [2.16, 3.57, 8.67], "O41": [7.83, 1.14, 6.07], "O42": [8.13, 10.64, 3.69], "O43": [10.51, 1.45, 5.88], "O44": [8.58, 2.0, 3.95], "O46": [2.34, 6.6, 3.79], "O47": [1.17, 9.91, 7.43], "O48": [4.83, 2.79, 1.82], "O49": [7.48, 5.89, 0.83], "O50": [7.71, 6.26, 4.21], "O51": [3.7, 10.15, 6.12], "O52": [2.46, 0.78, 8.09], "O54": [5.62, 0.1, 5.93], "O55": [1.51, 4.57, 1.62], "O57": [6.18, -0.05, 8.44], "O60": [8.32, 7.89, 2.21], "O62": [6.94, 1.33, 2.2], "O64": [2.47, 3.25, 3.44], "O65": [3.12, 1.62, 5.91], "O66": [9.81, 9.21, 8.35], "O68": [10.31, 11.36, -0.41], "O69": [2.96, 0.87, 1.68], "O72": [10.18, 5.06, 9.91], "O73": [3.37, 2.05, 10.53], "O74": [8.42, 0.68, 8.41], "O75": [9.5, 9.93, 5.8], "O76": [4.99, 5.3, 3.26], "O77": [4.4, 10.23, 8.74], "O78": [1.65, 8.19, 5.55], "O79": [1.38, 10.64, 4.29], "O80": [3.47, 9.12, 3.29], "O81": [7.33, 4.08, 2.7], "O82": [3.88, 4.68, 0.34], "O83": [5.89, 0.5, 10.82], "O84": [5.91, 8.38, 2.92], "O85": [1.27, 9.59, 1.64], "O86": [5.49, 2.91, 4.73], "O87": [10.01, 4.93, 4.09], "O88": [6.05, 3.58, 10.51], "O89": [7.08, 8.56, 8.21], "O90": [10.25, 7.88, -0.28], "O92": [4.54, 7.5, 4.89], "O93": [6.92, 9.0, 5.45], "O94": [10.56, 1.91, 8.47], "O95": [1.33, -0.23, 10.19], "O97": [8.47, 13.46, 10.76], "O98": [7.89, 9.04, -0.36], "O100": [-0.5, 9.08, 3.61], "O102": [5.08, 0.04, 3.51], "O104": [9.27, 4.05, 12.35], "O105": [10.7, 6.7, 2.31], "O107": [9.73, 7.43, 5.2], "Sr108": [9.57, 9.81, 1.14]}}]}